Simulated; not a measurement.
{"formula": "CaYPtAu", "space_group": "Amm2", "property": "relaxed structure and formation energy", "method": {"name": "r²SCAN", "program": "our DFT code", "known_error": "On alloys and other crystals with few anions or none in our tests, it missed measured formation enthalpies by 0.05 eV per atom and volumes by 1.5% on average. Its competing phases and elements may have used any of our builds. Put on one zero, their energies agreed within 0.13 meV per atom in nine of ten, but about one magnetic run in fifty ended in another state."}, "notes": ["A learned potential took the relaxation's first steps, and DFT finished it. No distortion of lower symmetry was looked for, except any that an order of spins or orbitals brings, so the crystal may be unstable against one.", "The values with spin–orbit coupling rest on a further run, with no atom moved. All the others leave it out. In our tests on six compounds, our DFT code and VASP differed by 0.01 eV per atom on average in the coupling's effect on the formation energy.", "The hull is built from a list of measured and predicted phases of these elements, in the same method. Most of those were relaxed by a learned potential and then loosely by DFT, which in a few left the potential's cell as it was.", "In our tests the cohesive energies of 22 transition metals missed by 0.4 eV per atom on average, and a compound carries its elements' errors in proportion.", "The states at the Fermi level are averaged over about 0.1 eV.", "The formation energy is relative to fcc Ca, hcp Y (ferromagnetic in r²SCAN, unlike the real metal; the moments lower that metal by about 40 meV per Y atom), fcc Pt and fcc Au.", "Our list of phases has no other structure of this formula, so none was compared."], "structure": {"cell": {"a": 4.403, "b": 3.864, "c": 10.956}, "sites": [["Ca", "2a", 0, 0, 0], ["Y", "2b", 0.5, 0, 0.2798], ["Pt", "2a", 0, 0, 0.7299], ["Au", "2b", 0.5, 0, 0.5603]], "relaxed_in": "r²SCAN", "before_relaxation": {"source": "a calculated one from the Alexandria database", "space_group": "Amm2", "cell": {"a": 4.42, "b": 3.875, "c": 11.086}, "sites": [["Ca", "2a", 0, 0, 0], ["Y", "2b", 0.5, 0, 0.2804], ["Pt", "2a", 0, 0, 0.7318], ["Au", "2b", 0.5, 0, 0.56]]}}, "values": {"formation_energy_eV_per_atom": -1.032, "energy_above_hull_meV_per_atom": 71, "cohesive_energy_eV_per_atom": 4.86, "band_gap_eV": 0.0, "states_at_fermi_level_per_eV_per_atom": 0.65, "unenhanced_sommerfeld_coefficient_mJ_per_K2_per_mol_of_atoms": 1.53, "density_g_per_cm3": 9.28, "volume_Å3_per_atom": 23.3, "magnetic_order": "none", "formation_energy_with_spin_orbit_eV_per_atom": -1.019, "band_gap_with_spin_orbit_eV": 0.0, "states_at_fermi_level_with_spin_orbit_per_eV_per_atom": 0.65, "dimensions_of_bonding": 3, "is_polar": true, "nearest_neighbours_Å": {"Pt–Au": 2.88, "Ca–Pt": 2.96, "Y–Pt": 2.98}, "neighbours": {"Ca": "3 Pt (1 at 2.96 and 2 at 3.17 Å) and 4 Au at 3.00 Å", "Y": "4 Pt at 2.98 Å and 3 Au (1 at 3.07 and 2 at 3.08 Å)", "Pt": "2 Au at 2.88 Å, 3 Ca (1 at 2.96 and 2 at 3.17 Å) and 4 Y at 2.98 Å", "Au": "2 Pt at 2.88 Å, 4 Ca at 3.00 Å and 3 Y (1 at 3.07 and 2 at 3.08 Å)"}, "shortest_distances_of_other_pairs_Å": {"Ca–Y": 3.77, "Ca–Ca": 3.86, "Y–Y": 3.86, "Pt–Pt": 3.86, "Au–Au": 3.86}, "lowest_mixture_of_other_formulas": [{"formula": "YPt", "space_group": "Pnma", "share_of_atoms": 0.5, "formation_energy_eV_per_atom": -1.351, "structure_is_from": "the Materials Project"}, {"formula": "CaAu", "space_group": "P2_1/m", "share_of_atoms": 0.5, "formation_energy_eV_per_atom": -0.853, "structure_is_by_analogy": true}], "energy_above_that_mixture_meV_per_atom": 71}, "notes_on_the_results": {"notes": ["No lower state came from starting with parallel or opposed spins."]}, "run_times": {"relaxation_and_ground_state": ["The learned potential PET-MAD, first guess at the structure, which DFT may not use (4 atoms): 14 s on 4 vCPUs (Intel Xeon).", "Our DFT code, r²SCAN single point, 10 runs: from 9 s (4 atoms, 320 k-points, light settings) to 55 s (8 atoms, 192 k-points, spin-polarised, light settings) on 4 vCPUs, summing to 4.5 min.", "Our DFT code, r²SCAN relaxation (4 atoms, 420 k-points, 5 steps): 38 s on 4 vCPUs (Intel Xeon).", "Our DFT code, r²SCAN relaxation (4 atoms, 2,160 k-points, 6 steps): 20 s on 16 vCPUs (AMD EPYC).", "Our DFT code, r²SCAN single point with band energies (4 atoms, 480 k-points, bands at 369 k-points): 22 s on 4 vCPUs (AMD EPYC).", "Our DFT code, r²SCAN single point with density of states (4 atoms, 1,755 k-points): 69 s on 4 vCPUs (Intel Xeon).", "Our DFT code, r²SCAN+SOC single point with density of states (4 atoms, 1,755 k-points): 85 s on 16 vCPUs (Intel Xeon).", "Together these used 55 vCPU-minutes."]}}